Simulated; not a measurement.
{"formula": "Pd3SnTe", "space_group": "Pmmn", "property": "plasma frequency and Fermi velocity", "method": {"name": "r²SCAN+rVV10", "program": "The DFT code and BoltzTraP2 26.3.1", "known_error": "In our tests on 28 metals, its plasma frequencies missed the measured ones by 13% in the median and were mostly too high, most of all in the magnets Fe and FeSn, at 1.7 and 2.6 times the measured."}, "notes": ["BoltzTraP2 interpolated the bands from 2180 irreducible k-points. The sums over the Fermi surface are at 300 K, without spin–orbit coupling. The plasma frequency is Drude's, unscreened. All electrons are taken to have one mean free path λ, which isn't calculated. Correlations that make electrons heavier are left out."], "values": {"plasma_frequency_eV": 4.52, "rms_fermi_velocity_1e5_m_per_s": 5.93, "resistivity_times_mean_free_path_1e-16_ohm_m2": 16.7, "lowest_plasma_frequency_eV": 1.97, "highest_plasma_frequency_eV": 5.39, "resistivity_times_mean_free_path_along_best_axis_1e-16_ohm_m2": 11.8, "resistivity_times_mean_free_path_along_worst_axis_1e-16_ohm_m2": 58.1}, "structure": {"origin_choice": 2, "cell": {"a": 3.399, "b": 3.56, "c": 15.604}, "sites": [["Pd", "2a", 0.25, 0.25, 0.0476], ["Pd", "2a", 0.25, 0.25, 0.2252], ["Pd", "2a", 0.25, 0.25, 0.6792], ["Sn", "2a", 0.25, 0.25, 0.8673], ["Te", "2a", 0.25, 0.25, 0.3953]], "relaxed_in": "r²SCAN+rVV10", "starting_structure": "a calculated one from the Alexandria database"}, "ground_state": {"method": "r²SCAN+rVV10", "program": "dft", "energy_above_hull_meV_per_atom": 76, "magnetic_order": "none"}, "notes_on_the_results": {"notes": ["The plasma frequency is 5.39 eV along b, 5.33 along a and 1.97 along c, with a root mean square of 4.52. On their own k-mesh, these sums have 0.42 states per eV and atom at the Fermi level.", "The resistivity times λ is 11.8 × 10⁻¹⁶ Ω m² along b, 12.9 along a and 58.1 along c, with a harmonic mean of 16.7.", "The remaining notes are on the crystal's structure and ground state.", "The crystal's relaxation began in space group P2_1/m with 10 atoms in the primitive cell, and ended within 0.03 Å of the higher symmetry of space group Pmmn."]}, "run_times": {"this_property": ["r²SCAN+rVV10 single point with band energies, 8 runs (10 atoms, 252 k-points): from 11 s to 47 s (both of those: bands at 320 k-points) on 16 vCPUs, summing to 4.6 min.", "BoltzTraP2, band interpolation and Boltzmann transport, 4 runs (10 atoms, 6 bands): from 5 s (300 irreducible k-points) to 27 s (2,180 irreducible k-points) on 4 vCPUs (AMD EPYC), summing to 43 s.", "Together these used 77 vCPU-minutes."]}}